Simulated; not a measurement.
{"formula": "CrAsO4", "space_group": "Pnma", "property": "core-level binding energy in X-ray photoemission", "of": {"line": "O 1s"}, "method": {"name": "r²SCAN+U (U = 1 eV on Cr) without the valence electrons' spin–orbit coupling, with a core electron taken out of one atom in a supercell of 96 atoms, and the valence electrons relaxed (ΔSCF)", "program": "dft", "known_error": "We have set no line with a U against a measurement. Without one, r²SCAN's own energies in crystals with a gap were usually too high, by up to 1.3 eV for a 1s line and 3.8 for others."}, "notes": ["The spins were started in the crystal's ferromagnetic order.", "Counted from the valence band's top, an energy tells as much of that top as of the atom's charge, and a spectrum that is counted from the Fermi level would lie higher.", "The sites of O are numbered as the structure lists them, and a value without a site is the mean over its atoms.", "The energies are the calculation's own, with no measured line to set their scale. In the supercell, the DFT code's search for a lower state of the electrons was off. Satellites, vibrations and surfaces are left out.", "The remaining notes are on the crystal's structure and ground state.", "A real form can lie above another if it is made at high pressure or temperature. DFT can also misrank two forms, as r²SCAN puts rutile above anatase, and hcp Co above bcc.", "In our tests on oxides, the gap in r²SCAN with a U missed measured ones by 0.5 eV on average, and was about as often too wide as too narrow.", "r²SCAN+U can choose the wrong magnetic order, or give one to a crystal that really has none."], "caution": "The crystal's structure or ground state is in some doubt; see the notes after the results.", "structure": {"cell": {"a": 8.991, "b": 6.28, "c": 4.778}, "sites": [["Cr", "4a", 0, 0, 0], ["As", "4c", 0.1807, 0.25, 0.4775], ["O", "4c", 0.1144, 0.25, 0.8162], ["O", "4c", 0.3707, 0.25, 0.4125], ["O", "8d", 0.1253, 0.0246, 0.3267]], "relaxed_in": "r²SCAN+U (U = 1 eV on Cr)", "starting_structure": "a calculated one from the Materials Project"}, "values": {"binding_energy_from_the_valence_band_top_eV": 529.6, "binding_energy_from_the_valence_band_top_by_site_eV": {"O1": 529.88, "O2": 529.93, "O3": 529.29}, "counted_from": "the valence band's top"}, "ground_state": {"method": "r²SCAN+U", "program": "dft", "energy_above_hull_meV_per_atom": 19, "magnetic_order": "ferromagnetic", "kind_of_order_is_decided_in_this_method": false}, "notes_on_the_results": {"notes": ["The same calculation in plain r²SCAN gives a mean of 529.93 eV.", "The hole leaves the supercell charged. The DFT code adds 0.43 eV for its periodic images, with the electrons' permittivity of 4.5 to 4.8 that it gives in PBEsol+U.", "The remaining notes are on the crystal's structure and ground state.", "The crystal lies 19 meV per atom above another structure of this formula, one from our own calculations in space group Pbcn.", "The magnetic order is undecided, since the lowest states are too close to rank with confidence.", "The gap depends on the order: in r²SCAN+U and on the same k-points, another state, with opposed spins and no net moment, has a gap that is 0.28 eV wider."]}, "run_times": {"this_property": ["r²SCAN+U single point (24 atoms, 16 k-points, spin-polarised): 14 s on 4 vCPUs (AMD EPYC).", "PBEsol+U DFPT permittivity and Born charges with their ground state (24 atoms, 72 k-points, further k-points of its own for the field's response, spin-polarised): 55 s on 16 vCPUs (AMD EPYC).", "pydefect, image-charge correction: 2 s on 4 vCPUs (AMD EPYC).", "r²SCAN+U ΔSCF core-level binding energy from a ground state and a core-hole run, 3 runs (96 atoms, 4 k-points, spin-polarised): 2.9 to 3.5 min each on 16 vCPUs (AMD EPYC), summing to 9.3 min.", "r²SCAN single point (24 atoms, 16 k-points, spin-polarised): 14 s on 4 vCPUs (AMD EPYC).", "r²SCAN ΔSCF core-level binding energy from a ground state and a core-hole run, 3 runs (96 atoms, 4 k-points, spin-polarised): 2.7 to 3.4 min each on 16 vCPUs (AMD EPYC), summing to 9.2 min.", "Together these used 5.2 vCPU-hours."]}}